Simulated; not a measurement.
{"formula": "RhSbO4", "space_group": "P2_1/c", "property": "phonon spectrum", "method": {"name": "harmonic phonons by finite displacements in r²SCAN", "program": "The DFT code for the forces and phonopy 4.13 for the interpolation, with our own scripts for the force constants and sums", "known_error": "In our tests of r²SCAN on insulators without moments, the highest optical frequency at Γ, without any longitudinal shift, was typically 1.3% from the measured one (91 crystals) and the entropy at 298 K 1.2% (62), with nine in ten within about 6 and 4%, but one soft polar mode was 30% too low."}, "notes": ["The force constants are from frozen waves at 8 distinct wavevectors, on a superlattice that is at least 9 Å across.", "The LO–TO splitting is from Born charges and ε∞ found by perturbation theory with r²SCAN.", "On a superlattice under 10 Å across the displacements may be off by 5% or more, since it has few of the long waves on which they rest.", "The sums over the modes are given whether or not the crystal survives to each temperature, and leave out anharmonicity and thermal expansion.", "An instability between the calculated wavevectors could be missed, as could a weak one to a uniform strain.", "The Debye temperature is that of a Debye spectrum with the same mean frequency, and can lie far from the usual one, which rests on the sound waves.", "The dispersion's lines are in the reciprocal axes of the conventional cell, and run from Γ up to the wave that doubles the primitive cell. A point with * is interpolated, which is least sure for the lowest branches, and can make a real mode imaginary. At ζ = 0 the longitudinal modes have their shift for that direction. On a superlattice under 10 Å across, a low mode with * can be off by half or more, as one was in our test of HfVGe.", "Wavevectors q are in the reciprocal axes of the conventional cell.", "The values leave out spin–orbit coupling."], "caution": "The crystal's structure or ground state is in some doubt; see the notes after the results.", "values": {"has_imaginary_modes": false, "highest_frequency_cm-1": 780, "optical_frequencies_at_gamma_cm-1": [64, 167, 168, 180, 202, 209, 221, 237, 257, 259, 269, 270, 309, 309, 339, 349, 360, 533, 536, 565, 567, 569, 588, 591, 594, 633, 640, 668, 670, 716, 741, 749, 768], "frequencies_at_zone_boundary_cm-1": {"q = (1/2, 1/2, 1/2)": [103, 103, 136, 136, 179, 179, 192, 192, 202, 202, 238, 238, 249, 249, 264, 264, 348, 348, 360, 360, 533, 533, 568, 568, 584, 584, 589, 589, 648, 648, 670, 670, 745, 745, 756, 756], "q = (1/2, 0, 0)": [104, 119, 135, 151, 165, 189, 195, 222, 222, 228, 244, 245, 260, 262, 268, 274, 284, 295, 310, 352, 536, 541, 565, 581, 581, 593, 593, 598, 647, 653, 669, 684, 709, 749, 753, 764], "q = (0, 0, 1/2)": [119, 119, 136, 136, 169, 169, 218, 218, 228, 228, 242, 242, 252, 252, 288, 288, 303, 303, 322, 322, 515, 515, 555, 555, 599, 599, 617, 617, 631, 631, 690, 690, 726, 726, 759, 759], "q = (0, 1/2, 1/2)": [126, 126, 169, 169, 173, 173, 192, 192, 207, 207, 250, 250, 257, 257, 272, 272, 319, 319, 329, 329, 542, 542, 576, 576, 578, 578, 595, 595, 657, 657, 657, 657, 749, 749, 751, 751], "q = (1/2, 0, 1/2)": [131, 131, 147, 147, 191, 191, 203, 203, 217, 217, 234, 234, 249, 249, 264, 264, 334, 334, 341, 341, 526, 526, 562, 562, 579, 579, 588, 588, 620, 620, 678, 678, 752, 752, 772, 772], "q = (0, 1/2, 0)": [132, 132, 146, 146, 154, 154, 205, 205, 225, 225, 235, 235, 244, 244, 271, 271, 338, 338, 341, 341, 528, 528, 570, 570, 571, 571, 587, 587, 612, 612, 679, 679, 753, 753, 772, 772], "q = (1/2, 1/2, 0)": [146, 146, 164, 164, 176, 176, 198, 198, 219, 219, 238, 238, 251, 251, 281, 281, 302, 302, 335, 335, 520, 520, 548, 548, 586, 586, 608, 608, 633, 633, 676, 676, 733, 733, 760, 760]}, "dispersion_cm-1": {"(ζ, 0, 0)": {"ζ = 0": [0, 0, 0, 64, 168, 170, 180, 206, 209, 221, 237, 257, 260, 269, 270, 309, 316, 339, 349, 367, 533, 565, 567, 569, 587, 588, 594, 596, 633, 640, 668, 712, 716, 742, 749, 768], "ζ = 1/4*": [63, 72, 112, 127, 160, 168, 185, 202, 213, 230, 240, 250, 260, 262, 272, 295, 307, 333, 333, 348, 539, 550, 562, 575, 588, 589, 595, 596, 640, 648, 664, 701, 713, 746, 751, 766], "ζ = 1/2": [104, 119, 135, 151, 165, 189, 195, 222, 222, 228, 244, 245, 260, 262, 268, 274, 284, 295, 310, 352, 536, 541, 565, 581, 581, 593, 593, 598, 647, 653, 669, 684, 709, 749, 753, 764]}, "(0, ζ, 0)": {"ζ = 0": [0, 0, 0, 64, 167, 170, 190, 202, 217, 221, 237, 258, 259, 270, 271, 309, 332, 339, 354, 360, 534, 536, 565, 567, 569, 591, 594, 596, 633, 640, 670, 716, 739, 741, 757, 768], "ζ = 1/4*": [70, 94, 96, 125, 161, 169, 172, 206, 215, 228, 240, 253, 264, 264, 265, 282, 331, 343, 346, 353, 529, 533, 566, 568, 569, 583, 593, 596, 618, 626, 673, 691, 744, 753, 766, 772], "ζ = 1/2": [132, 132, 146, 146, 154, 154, 205, 205, 225, 225, 235, 235, 244, 244, 271, 271, 338, 338, 341, 341, 528, 528, 570, 570, 571, 571, 587, 587, 612, 612, 679, 679, 753, 753, 772, 772]}, "(0, 0, ζ)": {"ζ = 0": [0, 0, 0, 64, 168, 174, 180, 207, 209, 221, 237, 257, 259, 269, 271, 309, 313, 339, 349, 361, 533, 564, 565, 567, 569, 588, 594, 630, 633, 640, 668, 695, 716, 746, 749, 768], "ζ = 1/4*": [63, 73, 110, 124, 159, 182, 188, 190, 220, 228, 238, 250, 260, 262, 287, 304, 308, 320, 337, 342, 534, 535, 541, 565, 589, 597, 609, 624, 631, 635, 679, 693, 715, 743, 752, 765], "ζ = 1/2": [119, 119, 136, 136, 169, 169, 218, 218, 228, 228, 242, 242, 252, 252, 288, 288, 303, 303, 322, 322, 515, 515, 555, 555, 599, 599, 617, 617, 631, 631, 690, 690, 726, 726, 759, 759]}}, "density_of_states": {"bin_width_cm-1": 40, "percent_of_modes": [0, 1, 3, 6, 10, 11, 10, 6, 8, 0, 0, 0, 0, 8, 12, 6, 5, 2, 7, 4]}, "mean_frequency_cm-1": 409, "mean_frequency_by_element_cm-1": {"Rh": 260, "Sb": 239, "O": 489}, "debye_temperature_of_the_mean_frequency_K": 785, "widest_gap_cm-1": 147, "branch_groups": [{"branches": 20, "range_cm-1": [0, 368], "kinetic_energy_percent": {"O": 45, "Sb": 28, "Rh": 27}}, {"branches": 16, "range_cm-1": [515, 780], "kinetic_energy_percent": {"O": 94}}], "zero_point_energy_meV_per_atom": 76.1, "vibrational_free_energy_meV_per_atom": {"50 K": 76, "100 K": 75, "200 K": 68, "298 K": 55, "600 K": -21, "1000 K": -175}, "vibrational_entropy_J_per_K_mol_atoms": {"50 K": 0.6, "100 K": 3.2, "200 K": 10.1, "298 K": 16.4, "600 K": 30.8, "1000 K": 42.8}, "isochoric_heat_capacity_J_per_K_mol_atoms": {"50 K": 1.7, "100 K": 6.5, "200 K": 13.6, "298 K": 17.8, "600 K": 22.6, "1000 K": 24.1}, "isochoric_specific_heat_at_298_K_J_per_g_K": 0.37, "mean_on_site_force_constant_N_per_m": {"Rh": 503, "Sb": 536, "O": 266}, "rms_displacement_along_one_axis_at_298_K_Å": {"Rh": 0.048, "Sb": 0.049, "O": 0.076}, "rms_displacement_along_one_axis_at_0_K_Å": {"Rh": 0.028, "Sb": 0.027, "O": 0.054}, "rms_displacement_by_axis_at_298_K_Å": {"Rh": {"a": 0.047, "b": 0.05, "c": 0.048}, "Sb": {"a": 0.049, "b": 0.051, "c": 0.049}, "O": {"a": 0.077, "b": 0.084, "c": 0.077}}}, "structure": {"cell": {"a": 5.54, "b": 4.66, "c": 5.605, "beta": 111.96}, "sites": [["Rh", "2a", 0, 0, 0], ["Sb", "2d", 0.5, 0, 0.5], ["O", "4e", 0.1591, 0.1875, 0.3533], ["O", "4e", 0.3518, 0.6943, 0.6587]], "relaxed_in": "r²SCAN", "starting_structure": "a calculated one from the Alexandria database"}, "ground_state": {"method": "r²SCAN", "program": "dft", "energy_above_hull_meV_per_atom": 5, "magnetic_order": "none"}, "notes_on_the_results": {"notes": ["The optical frequencies at Γ are without the shift of the longitudinal modes, which takes none above the highest.", "The zone's boundary is listed only where a wave doubles the cell. The softest mode there has 63% of its kinetic energy on Sb, 24% on Rh and 13% on O. Sb moves furthest.", "The remaining notes are on the crystal's structure and ground state.", "The crystal lies 5 meV per atom above another structure of this formula, one from the Materials Project in space group I4_1md.", "In our tests on compounds of Rh, Ir, Pd, Pt or Au with oxygen or a halogen, so narrow a gap in r²SCAN was typically 45 to 65% narrower than HSE06's, which may itself be too wide."]}, "run_times": {"this_property": ["r²SCAN single point, 91 runs: from 13 s (12 atoms, 480 k-points) to 66 s (24 atoms, 240 k-points) on 16 vCPUs, summing to 59 min.", "r²SCAN DFPT permittivity and Born charges with their ground state (12 atoms, 180 k-points, further k-points of its own for the field's response): 48 s on 16 vCPUs (Intel Xeon).", "phonopy, phonon spectrum and thermal properties from given force constants (12 atoms): 5 s on 4 vCPUs (AMD EPYC).", "phonopy, phonon density of states from given force constants (12 atoms): 3 s on 4 vCPUs (AMD EPYC).", "phonopy, phonon dispersion from given force constants (12 atoms): 2 s on 4 vCPUs (AMD EPYC).", "Together these used 16 vCPU-hours."]}}